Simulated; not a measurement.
{"material": "amorphous Si₈₈Zr₁₂ oxynitride with 83% N", "family": "silicate glasses and oxynitrides", "design": {"base": "Si", "second": "Zr", "second_percent": 12, "third": null, "third_percent": 0, "fourth": null, "fourth_percent": 0, "nitrogen": 83}, "nominal_atomic_percent": {"N": 48.61, "O": 9.96, "Si": 36.46, "Zr": 4.97}, "method": "The learned potential PET-MAD-S 1.6 cooled 6 melts of about 99 atoms (starting temperature 3500 to 4200 K) at 77 to 92 K/ps, with its pressure corrected to DFT's, to 45% of their starting temperature, and then to 300 K in a few ps. r²SCAN+rVV10 then relaxed each glass's atoms and volume at 0 K. Springs kept the hot anions from pairing. So fast a quench leaves more disorder than a real glass has, and the composition may really crystallise or unmix. VASP then calculated the cells in r²SCAN+rVV10 at one k-point, without spin. A cell counts as relaxed if no force is over 0.15 eV/Å. A learned potential proposes how the ions follow a strain or a field, and directions in which it slides are pinned. That can leave one cell's modulus a fifth too high. The moduli are Voigt's averages, an upper bound. Neighbours are counted within 1.32 times the cation's usual distance to its three nearest anions, and their means are over the cations. The mean bond length averages each kind of bond's median. The formation energy is from the elements' crystals and molecules, whose runs had their own cutoff and k-meshes, with no correction. The electrons' responses are plain r²SCAN's. The spectrum is of independent electrons on a finer mesh, with the empty bands raised by HSE06's shift. Tauc's line is fitted where α is 30,000 to 200,000 per cm, and no gap is given where it ends well below the cells' lowest transitions. The index is at 633 nm, from ε∞ in a finite field, with that spectrum's dispersion.", "check_against_measurements": {"summary": "Against measurements on dense films and bulk glasses of oxides and oxynitrides, this method's mean error, and its root-mean-square error in a change, were: density 1% low and 5% (45 cases); Young's modulus 18% low and 21% (29 cases); index 1% high and 3% (34 cases); dielectric constant κ 3% low and 37% (76 cases); Tauc gap 13% low and 23% (31 cases, and 1 with no value). Over amorphous materials of all sorts, they were 1% high and 2% for 50 bond lengths, and 1% high and 13% for 53 coordination numbers. No formation energy or thermal conductivity was compared.", "properties": {"density": {"bar": "met", "least_change_taken_as_resolved": "12%"}, "Young's modulus": {"bar": "missed, with an error in a change of 21% (23% among films), against a bar of 11% and 64% for predicting no change", "least_change_taken_as_resolved": "26%"}, "refractive index": {"bar": "missed, with an error in a change of 4.1% among films, against a bar of 3.5% and 19% for predicting no change", "least_change_taken_as_resolved": "7%"}, "dielectric constant κ": {"bar": "missed, with an error in a change of 37% (45% among films), against a bar of 15% and 90% for predicting no change", "least_change_taken_as_resolved": "45%"}, "Tauc gap": {"bar": "missed, with an error in a change of 23%, against a bar of 9% and 39% for predicting no change", "least_change_taken_as_resolved": "26%"}, "mean bond length": {"bar": "missed, with an error in a change of 2.7% among films, against a bar of 2% and 22% for predicting no change", "least_change_taken_as_resolved": "4%"}, "mean coordination number": {"bar": "missed, with an error in a change of 13% (15% among films), against a bar of 10% and 69% for predicting no change", "least_change_taken_as_resolved": "17%"}}}, "density_g_per_cm3": {"mean": 3.318, "standard_error": 0.031, "cells": 6}, "youngs_modulus_gpa": {"mean": 204.017, "standard_error": 8.645, "cells": 6}, "refractive_index": {"mean": 2.062, "standard_error": 0.006, "cells": 4}, "static_dielectric_constant": {"mean": 10.051, "standard_error": 0.431, "cells": 4}, "tauc_gap_ev": {"mean": 3.577, "standard_error": 0.133, "cells": 4}, "mean_coordination": {"mean": 4.186, "standard_error": 0.032, "cells": 6}, "mean_bond_length_angstrom": {"mean": 1.802, "standard_error": 0.005, "cells": 6}, "formation_energy_ev_per_atom": {"mean": -1.414, "standard_error": 0.011, "cells": 6}, "reuss_lower_bound_on_youngs_modulus_gpa": 197.731, "neighbours": {"N": {"Si": {"number": 2.61, "median_distance_angstrom": 1.739}, "Zr": {"number": 0.483, "median_distance_angstrom": 2.189}}, "O": {"Si": {"number": 1.847, "median_distance_angstrom": 1.645}, "Zr": {"number": 0.475, "median_distance_angstrom": 2.192}}, "Si": {"N": {"number": 3.488, "median_distance_angstrom": 1.739}, "O": {"number": 0.502, "median_distance_angstrom": 1.645}}, "Zr": {"N": {"number": 4.667, "median_distance_angstrom": 2.189}, "O": {"number": 0.933, "median_distance_angstrom": 2.192}}}, "spectrum": {"note": "Near and below the gap it includes the defect states that so fast a quench leaves.", "photon_energy_ev": [2.6, 3.1, 3.6, 4.1, 4.6, 5.1, 5.6, 6.1, 6.6], "epsilon_2": [0.0, 0.006, 0.04, 0.215, 0.577, 0.981, 1.487, 1.83, 2.258]}, "notes_on_the_results": {"remarks": ["HSE06's highest filled and lowest empty levels at Γ, which may be a defect's, lie 2.89, 3.96, 3.64, 3.15 eV apart in the cells. It puts the six levels on each side of the gap 0.96 eV further apart, on average, than r²SCAN does.", "Tauc's line is fitted to the cells' mean r²SCAN spectrum of independent electrons, raised by that much, where α is 30,000 to 200,000 cm⁻¹. α first reaches 10,000 cm⁻¹ at 3.85 eV and 100,000 cm⁻¹ at 5.05 eV.", "The cells' own indices are 2.065, 2.075, 2.064, 2.045, and those cells' mean density is 3.310 g/cm³."]}, "run_times": ["melt and quench on the learned potential PET-MAD-S 1.6 (with VASP's single points, to correct its pressure), 6 runs (99 to 101 atoms): 5,322 to 7,425 s each on 4 vCPUs (AMD EPYC).", "r²SCAN+rVV10 relaxation in VASP, 6 runs (99 to 101 atoms): 216 to 394 s each on 16 vCPUs (AMD EPYC, Intel Xeon).", "r²SCAN response to a field in VASP, 4 runs (99 atoms): 859 to 1,287 s each on 16 vCPUs (AMD EPYC, Intel Xeon).", "r²SCAN+rVV10 force constants in VASP, 4 runs (99 atoms): 290 to 582 s each on 16 vCPUs (AMD EPYC, Intel Xeon).", "r²SCAN+rVV10 elastic constants in VASP, 6 runs (99 to 101 atoms): 507 to 1,079 s each on 16 vCPUs (AMD EPYC, Intel Xeon).", "HSE06 levels in VASP, 4 runs (99 atoms): 102 to 142 s each on 16 vCPUs (AMD EPYC).", "r²SCAN optical spectrum in VASP, 4 runs (99 atoms): 390 to 668 s each on 16 vCPUs (AMD EPYC, Intel Xeon)."]}